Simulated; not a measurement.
{"formula": "Hf3ZrCo", "space_group": "Cmmm", "property": "relaxed structure and formation energy", "method": {"name": "r²SCAN", "program": "dft", "known_error": "On alloys and other crystals with few anions or none in our tests, it missed measured formation enthalpies by 0.05 eV per atom and volumes by 1.5% on average. Its competing phases and elements may have used any of our builds. Put on one zero, their energies agreed within 0.13 meV per atom in nine of ten, but about one magnetic run in fifty ended in another state."}, "notes": ["A learned potential took the relaxation's first steps, and DFT finished it. No distortion of lower symmetry was looked for, except any that an order of spins or orbitals brings, so the crystal may be unstable against one.", "The values with spin–orbit coupling rest on a further run, with no atom moved. All the others leave it out.", "The hull is built from a list of measured and predicted phases of these elements, in the same method. Most of those were relaxed by a learned potential and then loosely by DFT, which in a few left the potential's cell as it was.", "In our tests the cohesive energies of 22 transition metals missed by 0.4 eV per atom on average, and a compound carries its elements' errors in proportion.", "The states at the Fermi level are averaged over about 0.1 eV.", "A label such as Hf1 counts that element's sites, in the structure's order.", "The formation energy is relative to hcp Hf, ω-Zr (lower in r²SCAN than its usual form) and ferromagnetic fcc Co (lower in r²SCAN than its usual form).", "Our list of phases has no other structure of this formula, so none was compared.", "r²SCAN puts the magnetic metals Cr, Fe and Co too low in energy beside many of their compounds, so one that has been made can seem unstable, most of all where that element is among its competing phases. In our tests, the formation energies of CoSb, Co₂P, Zr₂Co, HfCo₂, FeGe, FeSi and Cr₃Si lay about 0.1 to 0.2 eV per atom above measured ones, but those of Pt's alloys with Cr or Fe (CrPt₃, FePt, FePt₃ and Fe₃Pt) lay about as far below."], "structure": {"cell": {"a": 8.909, "b": 13.714, "c": 3.288}, "sites": [["Hf", "2a", 0, 0, 0], ["Hf", "2c", 0.5, 0, 0.5], ["Hf", "8p", 0.1964, 0.3586, 0], ["Zr", "4j", 0, 0.1991, 0.5], ["Co", "4h", 0.2169, 0, 0.5]], "relaxed_in": "r²SCAN", "before_relaxation": {"source": "a calculated one from the Alexandria database", "space_group": "Cmmm", "cell": {"a": 8.902, "b": 13.75, "c": 3.302}, "sites": [["Hf", "2a", 0, 0, 0], ["Hf", "2c", 0.5, 0, 0.5], ["Hf", "8p", 0.1945, 0.3577, 0], ["Zr", "4j", 0, 0.199, 0.5], ["Co", "4h", 0.2166, 0, 0.5]]}}, "values": {"formation_energy_eV_per_atom": -0.094, "energy_above_hull_meV_per_atom": 80, "cohesive_energy_eV_per_atom": 5.99, "band_gap_eV": 0.0, "states_at_fermi_level_per_eV_per_atom": 1.01, "unenhanced_sommerfeld_coefficient_mJ_per_K2_per_mol_of_atoms": 2.38, "density_g_per_cm3": 11.34, "volume_Å3_per_atom": 20.09, "magnetic_order": "none", "formation_energy_with_spin_orbit_eV_per_atom": -0.102, "band_gap_with_spin_orbit_eV": 0.0, "states_at_fermi_level_with_spin_orbit_per_eV_per_atom": 1.01, "dimensions_of_bonding": 3, "is_polar": false, "nearest_neighbours_Å": {"Hf–Co": 2.52, "Hf–Zr": 3.19}, "neighbours": {"Hf1": "4 Co at 2.54 Å, 4 Zr at 3.19 Å and 6 Hf (2 at 3.29 and 4 at 3.33 Å)", "Hf2": "2 Co at 2.52 Å (180° apart) and 10 Hf (8 at 3.09 and 2 at 3.29 Å) [cuboctahedron]", "Hf3": "2 Co at 2.66 Å (76° apart), 7 Hf at 3.09 to 3.50 Å and 4 Zr (2 at 3.25 and 2 at 3.26 Å)", "Zr": "10 Hf (2 at 3.19, 4 at 3.25 and 4 at 3.26 Å), 2 Zr at 3.29 Å and 2 Co at 3.35 Å", "Co": "7 Hf (1 at 2.52, 2 at 2.54 and 4 at 2.66 Å), 2 Co at 3.29 Å and 2 Zr at 3.35 Å"}, "lowest_mixture_of_other_formulas": [{"formula": "HfCo", "space_group": "Pm-3m", "share_of_atoms": 0.4, "formation_energy_eV_per_atom": -0.412, "structure_is_from": "the Materials Project"}, {"formula": "HfZr2", "space_group": "P6/mmm", "share_of_atoms": 0.3, "formation_energy_eV_per_atom": -0.03, "structure_is_from": "OQMD"}, {"formula": "Hf", "share_of_atoms": 0.3}], "energy_above_that_mixture_meV_per_atom": 80}, "notes_on_the_results": {"notes": ["No lower state came from starting with parallel or opposed spins."]}, "run_times": {"relaxation_and_ground_state": ["The learned potential PET-OMat, first guess at the structure, which DFT may not use (10 atoms): 13 s on 4 vCPUs (AMD EPYC).", "r²SCAN single point, 11 runs (10 atoms): from 13 s (240 k-points, light settings) to 1.9 min (216 k-points, spin-polarised, light settings) on 4 vCPUs, summing to 8.1 min.", "r²SCAN single point, 8 runs (20 atoms, spin-polarised, light settings): from 34 s (120 k-points) to 82 s (162 k-points) on 16 vCPUs (Intel Xeon), summing to 7.5 min.", "r²SCAN relaxation, 2 runs (10 atoms): 24 s (180 k-points, 5 steps) and 38 s (468 k-points, 6 steps) on 16 vCPUs (Intel Xeon).", "r²SCAN single point with band energies (10 atoms, 216 k-points, bands at 197 k-points): 30 s on 16 vCPUs (Intel Xeon).", "r²SCAN single point with density of states (10 atoms, 135 k-points, 1,080-point k-mesh for the density of states): 9 s on 16 vCPUs (AMD EPYC).", "r²SCAN+SOC single point with density of states (10 atoms, 135 k-points, 1,080-point k-mesh for the density of states): 83 s on 16 vCPUs (Intel Xeon).", "Together these used 3.4 vCPU-hours."]}}